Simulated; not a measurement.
{"formula": "Ti2Co4GaGe", "space_group": "R-3m", "property": "magnetic moments under pressure", "method": {"name": "r²SCAN, from cells of slightly less and more volume with the shape and atoms relaxed, at 0 K", "program": "dft", "known_error": "In our tests of r²SCAN on three strongly magnetic metals, the net moment's fall with pressure was within 12% of the measured one in two of them, but three times too small in YFe₂, and in 29 crystals whose d ln m/d ln V was 1 or more, another meta-GGA found no magnetic order in half, and typically differed by a factor of two in the rest."}, "notes": ["The remaining notes are on the crystal's structure and ground state.", "r²SCAN puts the magnetic metals Cr, Fe and Co too low in energy beside many of their compounds, so one that has been made can seem unstable, most of all where that element is among its competing phases.", "r²SCAN can give a metal moments that are too large, or that the real one lacks, and can choose the wrong order."], "values": {"log_moment_slope_with_log_volume": 1.71, "hydrostatic_bulk_modulus_GPa": 194}, "structure": {"cell": {"a": 4.1, "c": 20.082}, "sites": [["Ti", "6c", 0, 0, 0.2507], ["Co", "6c", 0, 0, 0.1258], ["Co", "6c", 0, 0, 0.3759], ["Ga", "3a", 0, 0, 0], ["Ge", "3b", 0, 0, 0.5]], "relaxed_in": "r²SCAN", "starting_structure": "a guess, made by putting other elements into another crystal's structure, and relaxing or resizing it with learned potentials"}, "ground_state": {"method": "r²SCAN", "program": "dft", "energy_above_hull_meV_per_atom": 4, "magnetic_order": "ferromagnetic"}, "notes_on_the_results": {"notes": ["With 2% less and more volume (steps of 0.02 in ln V), and the shape and atoms relaxed, in the same magnetic order, the pressure changes by +4.07 and −3.70 GPa, which is a bulk modulus of 194 GPa. Each 1% of volume changes a by 0.33% and c by 0.34%.", "The integral of the spin density's size, which is 0.66 μB per atom, changes by −3.32% when squeezed and by +3.52% when stretched, so d ln m/d ln V is 1.71. The net moment doesn't change."]}, "run_times": {"this_property": ["r²SCAN relaxation in a fixed cell, 5 runs (8 atoms, 864 k-points, spin-polarised): from 8 s (1 step) to 21 s (4 steps) on 16 vCPUs (AMD EPYC), summing to 73 s."]}}